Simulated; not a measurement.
{"formula": "Bi3PtO7", "space_group": "C222_1", "property": "relaxed structure and formation energy", "method": {"name": "r²SCAN", "program": "dft", "known_error": "On oxides and halides in our tests, it missed measured formation enthalpies by 0.07 eV per atom and volumes by 1% on average. Its competing phases and elements may have used any of our builds. Put on one zero, their energies agreed within 0.13 meV per atom in nine of ten, but about one magnetic run in fifty ended in another state."}, "notes": ["A learned potential took the relaxation's first steps, and DFT finished it. No distortion of lower symmetry was looked for, except any that an order of spins or orbitals brings, so the crystal may be unstable against one.", "The values with spin–orbit coupling rest on a further run, with no atom moved. All the others leave it out. In our tests on four compounds of Pb, formation energies lay 0.12 eV per atom below measured enthalpies on average without the coupling, and 0.03 below with it.", "The hull is built from a list of measured and predicted phases of these elements, in the same method. Most of those were relaxed by a learned potential and then loosely by DFT, which in a few left the potential's cell as it was.", "In our tests the cohesive energies of 22 transition metals missed by 0.4 eV per atom on average, and a compound carries its elements' errors in proportion.", "Without spin–orbit coupling, which lowers free atoms of Tl, Pb, Bi and Po, the cohesive energy is too high.", "The states at the Fermi level are averaged over about 0.1 eV.", "A label such as Bi1 counts that element's sites, in the structure's order.", "The formation energy is relative to rhombohedral Bi, fcc Pt and O₂ molecules.", "Our list of phases has no other structure of this formula, so none was compared."], "structure": {"cell": {"a": 7.78, "b": 10.632, "c": 7.522}, "sites": [["Bi", "4a", 0.024, 0, 0], ["Bi", "8c", 0.2353, 0.2652, 0.755], ["Pt", "4a", 0.4988, 0, 0], ["O", "4b", 0, 0.1359, 0.25], ["O", "4b", 0, 0.5662, 0.25], ["O", "4b", 0, 0.858, 0.25], ["O", "8c", 0.1859, 0.3731, 0.03], ["O", "8c", 0.1977, 0.3782, 0.4722]], "relaxed_in": "r²SCAN", "before_relaxation": {"source": "a calculated one from the Alexandria database", "space_group": "C222_1", "cell": {"a": 7.842, "b": 10.746, "c": 7.598}, "sites": [["Bi", "4a", 0.0171, 0, 0], ["Bi", "8c", 0.2351, 0.2659, 0.7532], ["Pt", "4a", 0.4993, 0, 0], ["O", "4b", 0, 0.136, 0.25], ["O", "4b", 0, 0.5676, 0.25], ["O", "4b", 0, 0.8584, 0.25], ["O", "8c", 0.1903, 0.3745, 0.0281], ["O", "8c", 0.1979, 0.3777, 0.4738]]}}, "values": {"formation_energy_eV_per_atom": -1.054, "energy_above_hull_meV_per_atom": 50, "cohesive_energy_eV_per_atom": 4.0, "band_gap_eV": 0.0, "states_at_fermi_level_per_eV_per_atom": 0.3, "unenhanced_sommerfeld_coefficient_mJ_per_K2_per_mol_of_atoms": 0.71, "density_g_per_cm3": 9.97, "volume_Å3_per_atom": 14.14, "magnetic_order": "none", "formation_energy_with_spin_orbit_eV_per_atom": -0.929, "band_gap_with_spin_orbit_eV": 0.0, "states_at_fermi_level_with_spin_orbit_per_eV_per_atom": 0.3, "dimensions_of_bonding": 3, "is_polar": false, "nearest_neighbours_Å": {"Pt–O": 2.0, "Bi–O": 2.25}, "neighbours": {"Bi1": "8 O (6 at 2.38 to 2.53 and 2 at 2.97 Å)", "Bi2": "7 O at 2.25 to 2.56 Å", "Pt": "6 O (2 at 2.00 and 4 at 2.01 Å) [PtO₆ octahedron, angles 81 to 98°]", "O1 and O3": "4 Bi at 2.25 to 2.42 Å", "O2": "2 Pt at 2.01 Å (139° apart) and 2 Bi at 2.56 Å", "O4": "1 Pt at 2.00 Å and 3 Bi (1 at 2.32, 1 at 2.40 and 1 at 2.97 Å)", "O5": "1 Pt at 2.01 Å and 3 Bi (1 at 2.29, 1 at 2.46 and 1 at 2.53 Å)"}, "shortest_distances_of_other_pairs_Å": {"Bi–Pt": 3.61, "Bi–Bi": 3.66, "Pt–Pt": 3.76}, "lowest_mixture_of_other_formulas": [{"formula": "Bi3Pt3O11", "space_group": "Pn-3", "share_of_atoms": 0.515, "formation_energy_eV_per_atom": -0.992, "structure_is_from": "the Materials Project"}, {"formula": "Bi4O7", "space_group": "P-1", "share_of_atoms": 0.333, "formation_energy_eV_per_atom": -1.197, "structure_is_from": "the Materials Project"}, {"formula": "Bi2O3", "space_group": "P2_1/c", "share_of_atoms": 0.151, "formation_energy_eV_per_atom": -1.284, "structure_is_from": "the Materials Project"}], "energy_above_that_mixture_meV_per_atom": 50}, "notes_on_the_results": {"notes": ["Through its 8 O, Bi1 shares edges with 10 Bi and 2 Pt. Through its 7 O, Bi2 shares edges with 7 Bi and 2 Pt, and corners with 1 Bi and 2 Pt. Through its 6 O, Pt shares edges with 6 Bi, and corners with 4 Bi and 2 Pt (Pt–O–Pt 139°).", "The relaxed crystal is itself among the listed phases, one from Alexandria.", "No lower state came from starting with parallel or opposed spins.", "Its Fermi level lies about 0.4 eV below a gap of about 0.7 eV, with 2 holes between them for every 22 atoms."]}, "run_times": {"relaxation_and_ground_state": ["The learned potential PET-MAD, first guess at the structure, which DFT may not use (22 atoms): 19 s on 4 vCPUs (AMD EPYC).", "r²SCAN single point, 2 runs (22 atoms): 27 s (108 k-points, light settings) and 44 s (36 k-points, spin-polarised) on 4 vCPUs (AMD EPYC).", "r²SCAN single point, 8 runs: from 13 s (22 atoms, 180 k-points, light settings) to 47 s (44 atoms, 90 k-points, spin-polarised, light settings) on 16 vCPUs (AMD EPYC), summing to 3.4 min.", "r²SCAN relaxation (22 atoms, 128 k-points, 8 steps): 34 s on 16 vCPUs (AMD EPYC).", "r²SCAN single point with band energies (22 atoms, 144 k-points, bands at 140 k-points): 46 s on 16 vCPUs (AMD EPYC).", "r²SCAN single point with density of states (22 atoms, 64 k-points, 512-point k-mesh for the density of states): 26 s on 16 vCPUs (AMD EPYC).", "r²SCAN+SOC single point with density of states (22 atoms, 64 k-points, 512-point k-mesh for the density of states): 76 s on 16 vCPUs (AMD EPYC).", "Together these used 1.8 vCPU-hours."]}}